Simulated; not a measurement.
{"formula": "K2H2Se", "space_group": "C2/c", "property": "spin–orbit splittings at the band edges", "method": {"name": "r²SCAN with spin–orbit coupling", "program": "dft", "known_error": "In our tests on 11 semiconductors with no atom heavier than tellurium, r²SCAN's split-off energies were typically 5% under the measured ones (in Carrier and Wei, arXiv:cond-mat/0403409), while its gaps are usually too narrow, and its spin splittings have had only one test against measurement (Sakano et al., arXiv:1205.3005)."}, "notes": ["The bands, and so the gap, were made self-consistent with spin–orbit coupling, with no atom moved.", "The crystal has an inversion, which with time reversal keeps every level twofold, so no band's spins are split.", "Coordinates of k are in the reciprocal axes of the conventional cell.", "The remaining notes are on the crystal's structure and ground state.", "The gap in r²SCAN is typically 20 to 30% too narrow, by our tests."], "structure": {"cell": {"a": 9.573, "b": 5.412, "c": 9.428, "beta": 110.88}, "sites": [["K", "8f", 0.1267, 0.2337, 0.127], ["H", "8f", 0.2216, 0.2986, 0.4805], ["Se", "4e", 0, 0.7276, 0.25]], "relaxed_in": "r²SCAN", "starting_structure": "a calculated one from the Alexandria database"}, "values": {"r²SCAN_gap_without_the_coupling_eV": 4.02, "r²SCAN_gap_with_the_coupling_eV": 4.0, "valence_top_at": "near k = (0.78, 0.22, −0.19)", "conduction_bottom_at": "zone-boundary point k = (1, 0, 0)", "valence_spin_splitting_meV": 0, "valence_spin_splitting_coefficient_α_eV_Å": 0, "conduction_spin_splitting_meV": 0, "conduction_spin_splitting_coefficient_α_eV_Å": 0}, "ground_state": {"method": "r²SCAN", "program": "dft", "energy_above_hull_meV_per_atom": 0, "magnetic_order": "none"}, "notes_on_the_results": {"notes": ["Without the coupling, neither edge is a threefold level that lies clear of the other bands, so no split-off energy is given."]}, "run_times": {"this_property": ["r²SCAN+SOC single point with band energies (10 atoms, 50 k-points, with a search for the band edges over many further k-points): 9 s on 16 vCPUs (AMD EPYC)."]}}